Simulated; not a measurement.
{"formula": "C15H13N3", "space_group": "P-1", "property": "band gap under pressure", "method": {"name": "r²SCAN+rVV10, from cells of slightly less and more volume with the shape and atoms relaxed, at 0 K", "program": "dft", "known_error": "In our tests of r²SCAN on nine mostly stiff crystals without moments, the gap's dE/d ln V was on average 1.0 eV from the measured one and its dE/dP 7 meV per GPa, though a soft crystal's error per GPa can be many times that."}, "notes": ["Its molecules, chains or layers are only weakly bound to one another, so the modulus, and any slope per GPa, is rough.", "The remaining notes are on the crystal's structure and ground state.", "In a crystal of molecules, the gap in r²SCAN+rVV10 was typically 35 to 45% narrower than by G₀W₀ in our tests."], "caution": "Some of these results are doubtful; see the notes after them.", "structure": {"cell": {"a": 7.467, "b": 8.199, "c": 11.261, "alpha": 76.02, "beta": 77.9, "gamma": 60.39}, "sites": [["C", "2i", 0.0048, 0.2967, 0.2539], ["C", "2i", 0.0365, 0.6286, 0.6373], ["C", "2i", 0.0783, 0.5912, 0.8543], ["C", "2i", 0.1522, 0.8153, 0.2421], ["C", "2i", 0.1689, 0.4353, 0.6352], ["C", "2i", 0.1649, 0.0711, 0.4072], ["C", "2i", 0.1911, 0.9707, 0.2047], ["C", "2i", 0.2046, 0.6984, 0.1561], ["C", "2i", 0.2109, 0.3992, 0.8505], ["C", "2i", 0.2559, 0.3234, 0.7424], ["C", "2i", 0.291, 0.7411, 0.0386], ["C", "2i", 0.3011, 0.887, 0.4702], ["C", "2i", 0.3208, 0.9008, 0.0113], ["C", "2i", 0.3535, 0.8635, 0.5822], ["C", "2i", 0.4929, 0.6787, 0.6514], ["H", "2i", 0.039, 0.6499, 0.9379], ["H", "2i", 0.0798, 0.7899, 0.3341], ["H", "2i", 0.1743, 0.5774, 0.1804], ["H", "2i", 0.1983, 0.3743, 0.5536], ["H", "2i", 0.2768, 0.3056, 0.9333], ["H", "2i", 0.2903, 0.9889, 0.6255], ["H", "2i", 0.3336, 0.6533, 0.9691], ["H", "2i", 0.3595, 0.1728, 0.7433], ["H", "2i", 0.3637, 0.7659, 0.4232], ["H", "2i", 0.3895, 0.9387, 0.921], ["H", "2i", 0.4134, 0.6452, 0.7398], ["H", "2i", 0.373, 0.3164, 0.328], ["H", "2i", 0.451, 0.4382, 0.3995], ["N", "2i", 0.0667, 0.2294, 0.4548], ["N", "2i", 0.1311, 0.1029, 0.2848], ["N", "2i", 0.2731, 0.0144, 0.0926]], "relaxed_in": "r²SCAN+rVV10", "starting_structure": "a measured one from the Crystallography Open Database"}, "values": {"gap_slope_with_pressure_meV_per_GPa": null, "gap_slope_with_log_volume_eV": null, "least_direct_gap_slope_with_log_volume_eV": 0.88, "hydrostatic_bulk_modulus_GPa": 9.8}, "ground_state": {"method": "r²SCAN+rVV10", "program": "dft", "energy_above_hull_meV_per_atom": 193, "band_gap_eV": 3.14, "magnetic_order": "none"}, "notes_on_the_results": {"notes": ["With 2% less and more volume (steps of 0.02 in ln V), and the shape and atoms relaxed, the pressure changes by +0.21 and −0.18 GPa, which is a bulk modulus of 9.8 GPa. Each 1% of volume changes a by 0.57%, b by −0.08% and c by 0.42%, and the angles too.", "The r²SCAN+rVV10 gap changes by −27 meV when squeezed and by +11 meV when stretched. Those make no single slope. The squeezed side alone gives a dE/d ln V of 1.36 eV and the stretched side 0.54, and neither counts as a result.", "The least direct gap changes by −19 meV when squeezed and by +16 meV when stretched, so its dE/d ln V is 0.88 eV and its dE/dP is −89.5 meV per GPa.", "Its elastic constants didn't settle whether the structure is mechanically stable, and these results are for it with its symmetry kept.", "A slope of under 1 eV in the volume is within the method's error, so even its sign is unsure.", "The remaining notes are on the crystal's structure and ground state.", "Its volume ends 6% smaller than in the measured structure from which it began. The calculation leaves out thermal and zero-point expansion."]}, "run_times": {"this_property": ["r²SCAN+rVV10 relaxation in a fixed cell, 11 runs (62 atoms, 75 k-points): from 33 s (1 step) to 3.0 min (10 steps) on 16 vCPUs (Intel Xeon), summing to 19 min.", "r²SCAN+rVV10 single point with band energies, 3 runs (62 atoms, 18 k-points): from 21 s (bands at 55 k-points) to 35 s (bands at 43 k-points) on 16 vCPUs (Intel Xeon), summing to 77 s.", "Together these used 5.4 vCPU-hours."]}}